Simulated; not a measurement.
{"formula": "Ti2V3Al2", "space_group": "C2/m", "property": "electric field gradients and quadrupole couplings", "method": {"name": "r²SCAN", "program": "dft", "known_error": "In our tests on 74 crystals, none a known magnet or with a U, 83 quadrupole couplings lay typically 10% from the measured ones, but small ones can be far off, and in four salts with nearly degenerate d orbitals Fe's Mössbauer splittings were mostly 1.6 to 3 times too large."}, "notes": ["The gradients are for atoms at rest. Vzz is the tensor's principal value of largest size. A coupling is the size of eQVzz/h, for the isotope's tabulated quadrupole moment Q (Stone, IAEA, INDC(NDS)-0833, 2021). A site's number counts its element's sites in the structure's order.", "The gradients are those of the magnetic state, whose order, uneven filling of the orbitals or slight distortion can give a site a gradient or an asymmetry that the structure's symmetry forbids. Where it makes a site's atoms differ, the largest is given. An NQR line leaves out the hyperfine field of that order, which would split it.", "The remaining notes are on the crystal's structure and ground state.", "r²SCAN can give a metal moments that are too large, or that the real one lacks, and can choose the wrong order.", "r²SCAN's large moments on V made several metals' volumes over 5% too large in our tests."], "caution": "Some of these results are doubtful; see the notes after them.", "values": {"sites": {"Ti": {"Vzz_1e21_V_per_m2": -1.58, "asymmetry": 0.92, "isotope": "49Ti", "quadrupole_coupling_size_MHz": 9.46, "highest_NQR_line_MHz": 1.84}, "V1": {"Vzz_1e21_V_per_m2": -2.7, "asymmetry": 0.54, "isotope": "51V", "quadrupole_coupling_size_MHz": 3.4, "highest_NQR_line_MHz": 0.706}, "V2": {"Vzz_1e21_V_per_m2": -1.25, "asymmetry": 0.83, "isotope": "51V", "quadrupole_coupling_size_MHz": 1.57, "highest_NQR_line_MHz": 0.312}, "Al": {"Vzz_1e21_V_per_m2": 1.02, "asymmetry": 0.58, "Vzz_axis": "along c", "isotope": "27Al", "quadrupole_coupling_size_MHz": 3.62, "highest_NQR_line_MHz": 1.03}}}, "structure": {"cell": {"a": 9.263, "b": 4.384, "c": 5.316, "beta": 92.38}, "sites": [["Ti", "4i", 0.2799, 0, 0.1652], ["V", "2a", 0, 0, 0], ["V", "4i", 0.1322, 0, 0.5912], ["Al", "4i", 0.4211, 0, 0.713]], "relaxed_in": "r²SCAN", "starting_structure": "a calculated one from the Alexandria database"}, "ground_state": {"method": "r²SCAN", "program": "dft", "energy_above_hull_meV_per_atom": 43, "magnetic_order": "antiferromagnetic"}, "notes_on_the_results": {"notes": ["By Löwdin's projections, Al's p orbital along the axis of Vzz holds 0.84 electrons, and the two across it 0.96 each on average. These counts move charge from anions to cations, so they compare only between sites with like neighbours, and to about 0.03 electron. In our tests an imbalance of under 0.2 electron followed the gradient poorly.", "At Ti, V1 and V2, a coarser mesh of k-points may change the gradient by up to a quarter, or by 0.04 × 10²¹ V/m² where it is small.", "Where the asymmetry is near 1, Vzz's sign and axis say little."]}, "run_times": {"this_property": ["r²SCAN single point with electric field gradients, 2 runs (14 atoms, spin-polarised): 32 s (392 k-points) and 52 s (864 k-points) on 16 vCPUs (AMD EPYC).", "r²SCAN single point (14 atoms, 392 k-points, spin-polarised): 73 s on 16 vCPUs (Intel Xeon).", "Together these used 42 vCPU-minutes."]}}